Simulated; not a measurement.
{"title": "Diffusion of Mn through TiSi, as an interstitial", "series": ["Guests in TiSi, between the sites", "Mn in silicides, between the sites"], "method": "Plane-wave PAW DFT in our DFT code, in a neutral periodic cell of the ideal crystal, of fixed size, at 0 K, with no zero-point energy or spin–orbit coupling. The learned potential PET-MAD-S 1.6 proposed starting structures, and gives none of the values. r²SCAN relaxed them with quicker settings: a 2×2×2 k-mesh, a smearing of 0.2 eV, coarser grids, larger cores for a host's late metals, and plane waves that fade out around 390 eV. r²SCAN's energies are single points at those structures, on a 6×6×5 mesh (interpolated from a coarser one) with that cutoff at 510 eV and a search for lower electronic and magnetic states, and are extrapolated from a smearing of 0.1 eV to none. PBEsol, RPBE and optB86b-vdW gave single points on the coarse mesh, with spin only where r²SCAN has moments and with those structures stretched to each one's own lattice, and take r²SCAN's correction for the mesh.", "search": "The potential found 10 forms and tried 37 paths between them. r²SCAN then made 13 relaxations, screened the saddles that could matter by single points, and made 3 climbing-image elastic bands, from bent starts. No saddle's vibrations were calculated. The search lets the guest push out a host atom that stays near, but adds no other defect to the ideal crystal. This is diffusion through the perfect lattice, while in a real film grain boundaries are often much faster.", "definitions": "The migration barrier is the highest saddle of the lowest path found on which the guest can travel without end, over the defect's lowest form. The highest saddle over the guest's own element is the solution energy plus the barrier. The guest comes from face-centred cubic Mn (not the measured α phase), begun antiferromagnetic, whose atoms' moments, in μB, are 3.7 in r²SCAN, 0.8 in PBEsol, 2.1 in RPBE and 1.3 in optB86b-vdW. A relaxation volume is by how much the defect would swell the crystal at a fixed shape (which the bulk modulus also assumes), and directions are on the conventional cell's three axes.", "known_errors": "Interstitials' barriers in compounds haven't been checked against measurements. In tests, a final mesh 1.6 times as dense moved 9 barriers by 0.01 eV on average (0.4% of their size, and 0.03 eV at most), and 21 vacancies' formation energies by 0.03 eV on average (1.4% of their size, and 0.13 eV at most). Cells of twice the size moved 14 barriers by 0.09 eV on average (3.0% of their size, and 0.39 eV at most), and 12 vacancies' formation energies by 0.07 eV on average (2.3% of their size, and 0.29 eV at most). VASP in our DFT code's place moved 7 barriers by 0.01 eV on average (0.3% of their size, and 0.02 eV at most), and 4 vacancies' formation energies by 0.01 eV on average (0.3% of their size, and 0.02 eV at most). The search can miss a lower path or form. Of 53 routes that a test searched again, twice as hard and with other potentials, 4 ended with a saddle or a resting form over 0.1 eV lower, and 2 with one that much higher, by up to 23% of the barrier. ", "host": {"name": "TiSi", "structure": "FeB type", "space_group": "Pnma (62)", "r²SCAN lattice constants, Å": [6.507, 3.631, 4.99], "r²SCAN bulk modulus, GPa": 155, "supercell": "96 sites, at least 11.91 Å from their images", "formation energy, eV per atom": {"r²SCAN": -0.8, "PBEsol": -0.85, "RPBE": -0.74, "optB86b-vdW": -0.77}, "r²SCAN mean Bader charges, e": {"Ti": 1.26, "Si": -1.26}, "r²SCAN chemical potentials, in eV from the pure elements'": {"Ti-rich": {"Ti": 0.0, "Si": -1.61}, "Si-rich": {"Ti": -1.61, "Si": 0.0}}}, "values": {"migration barrier, eV": {"r²SCAN": 1.35, "PBEsol": 1.27, "RPBE": 1.3, "optB86b-vdW": 1.24}, "solution energy, eV": {"r²SCAN": 3.2, "PBEsol": 2.7, "RPBE": 2.68, "optB86b-vdW": 2.66}, "highest saddle over the guest's own element, eV": {"r²SCAN": 4.55, "PBEsol": 3.97, "RPBE": 3.99, "optB86b-vdW": 3.9}, "directions": "That barrier is for travel along [0 1 0] or any equivalent.", "migration barrier in all three dimensions, eV": {"r²SCAN": 1.92, "PBEsol": 2.0, "RPBE": 1.92, "optB86b-vdW": 1.93}, "agreement": "r²SCAN, PBEsol, RPBE and optB86b-vdW put the migration barrier from 1.24 to 1.35 eV, a spread of 8% of r²SCAN's value."}, "rates": {"about": "Each is log₁₀ of a rate in s⁻¹, as ν exp(−E/kT) with that functional's energy. ν is 4.3 THz, the frequency in a sine-shaped well of the limiting hop's r²SCAN height, length and mass. That leaves out the entropy and the number of equivalent hops, which can add two or more decades, and an error of 0.1 eV is 0.75 decades at 400 °C.", "one interstitial's passages over the highest saddle": {"100 °C": {"r²SCAN": -5.7, "PBEsol": -4.5, "RPBE": -5.0, "optB86b-vdW": -4.1}, "400 °C": {"r²SCAN": 2.5, "PBEsol": 3.1, "RPBE": 2.9, "optB86b-vdW": 3.4}, "800 °C": {"r²SCAN": 6.3, "PBEsol": 6.7, "RPBE": 6.5, "optB86b-vdW": 6.8}}}, "the lowest form, in r²SCAN": {"form": "The guest lies off the sites, 2.02 Å from the nearest.", "guest's nearest atoms' distances, Å": {"Ti": [2.26, 2.26, 2.29, 2.3], "Si": [2.28, 2.32, 2.42, 2.42]}, "guest's Bader charge, e": -0.74, "guest's Bader volume, Å³": 12.5, "guest's moment, μB": 0.0, "relaxation volume, Å³": 15.1, "atoms around the guest (x y z from it, Å)": "Ti 0.35 -2.04 -0.91; Ti 0.35 2.04 -0.91; Si -1.18 0.00 -1.95; Ti -2.23 0.00 0.53; Ti 1.42 0.00 1.81; Si 2.14 0.00 -0.89; Si -0.54 -1.78 1.55; Si -0.54 1.78 1.55; Si -1.15 0.00 3.06; Si 2.73 -1.86 0.53; Si 2.73 1.86 0.53"}, "the highest saddle, in r²SCAN": {"on a hop in which": "the guest moves 2.54 Å", "guest's nearest atoms' distances, Å": {"Ti": [1.88, 2.13], "Si": [2.17, 2.27]}, "guest's Bader charge, e": -0.61, "guest's Bader volume, Å³": 13.5, "guest's moment, μB": 1.03, "relaxation volume, Å³": 16.6, "guest's moment in the other methods, μB": {"PBEsol": 0.0, "RPBE": 0.0, "optB86b-vdW": 0.0}, "atoms around the guest (x y z from it, Å)": "Ti 1.37 1.17 0.55; Ti -1.50 -1.13 -1.02; Si -0.62 -1.15 1.73; Si 0.12 0.83 -2.11; Ti -2.33 0.77 1.61; Si 2.78 -0.99 0.46; Ti 0.95 -2.81 0.41; Ti 1.95 -0.97 -2.08; Ti -1.32 2.57 -0.88; Si -0.49 2.61 1.54; Si 0.11 0.80 2.99; Si -3.19 0.80 -0.98; Si 0.13 -2.82 -2.04"}, "path": {"about": "Energies here are r²SCAN's with the quicker settings, over form A, which is the lowest with the final ones. These hops can be repeated without end, and each round advances the guest by 1.82 Å along [0 1 0] on average.", "forms": {"A": {"energy, eV": 0.0, "form": "The guest lies off the sites, 2.02 Å from the nearest."}}, "hops": [{"from": "A", "to": "A", "in which": "the guest moves 2.54 Å", "top, eV": 1.37}]}, "run_times": ["r²SCAN relaxation of the perfect supercell, in our DFT code (96 atoms): 67 s on 16 vCPUs (AMD EPYC).", "r²SCAN single points at the full cutoff, on the fine mesh with a search for lower electronic states, and on the coarse mesh, in our DFT code, 4 runs (96 to 97 atoms): 26 to 38 s each on one H100.", "single points in PBEsol, RPBE, optB86b-vdW, in our DFT code, 2 runs (96 to 97 atoms): 10 to 55 s each on one H100.", "relaxations of a reference crystal or molecule in each functional, in our DFT code, 8 runs (2 to 8 atoms): 6 to 78 s each on 8 vCPUs (AMD EPYC).", "a search for forms and paths with the learned potential PET-MAD-S 1.6, which only proposes structures (97 atoms): 676 s on 8 vCPUs (AMD EPYC).", "a stretch of the search for the lowest path, which is many r²SCAN relaxations and elastic bands, in our DFT code (97 atoms): 399 s on one H100."]}